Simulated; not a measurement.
{"formula": "Li4Ca2MgSi2N6", "space_group": "C2/m", "property": "point defect", "of": {"defect": "interstitial H"}, "method": {"name": "r²SCAN supercell at one k-point, searched from several starting structures in PBEsol, corrected for its size, and set against HSE06's band edges", "program": "VASP 6.6.1, with our DFT code for the band edges and the permittivity, and pydefect 0.10.1 for the correction", "known_error": "Hydrogen's levels were 0.07 eV from measured ones on average in eight semiconductors, though in wide gaps it came out deep where a shallow state is also seen; formation energies were 0.5 eV off for Schottky and Frenkel pairs, nearly all in halides, and a like calculation of neutral oxygen vacancies was 0.8 eV off."}, "notes": ["Charges from +1 to −1 were calculated, in a supercell of 90 atoms whose images lie 9.8 Å apart. There, at one mean-value k-point, away from Γ, VASP relaxed twelve defect structures with PBEsol, and then, with r²SCAN, the best at each charge that the defect held. A relaxation stops, often at its first step in the second functional, once it is predicted to gain under 4 meV more in the first or 8 meV in the second, and that gain is counted. One that runs out of steps may have up to 50 meV left. The size correction (after Kumagai and Oba) uses a static permittivity of 10 to 31 by axis.", "Only its likeliest places were calculated, so a lower one may have been missed. Only the nearest neighbours are listed, so longer bonds may be left out. HSE06 often makes so wide a gap too narrow, by a few tenths of an eV or, in the widest, by over 2 eV, so levels may lie further from one edge or both than is given, and one just inside the true gap may be missed. The edges' error also passes into the formation energies of charged states, and of those with a shallow or localised carrier.", "The remaining notes are on the crystal's structure and ground state.", "The gap in r²SCAN is typically 20 to 30% too narrow, by our tests."], "caution": "Some of these results are doubtful; see the notes after them.", "structure": {"cell": {"a": 5.876, "b": 9.774, "c": 5.597, "beta": 94.88}, "sites": [["Li", "8j", 0.1611, 0.1711, 0.6244], ["Ca", "4g", 0, 0.3221, 0], ["Mg", "2a", 0, 0, 0], ["Si", "4i", 0.3213, 0, 0.3674], ["N", "4i", 0.378, 0, 0.6873], ["N", "8j", 0.1776, 0.1442, 0.2521]], "relaxed_in": "r²SCAN", "starting_structure": "a calculated one from the Materials Project"}, "values": {"host_band_gap_eV": 4.59, "stable_charges": [1, -1], "transition_levels": [{"charges": "+1/-1", "above_valence_band_eV": 2.96, "below_conduction_band_eV": 1.63}], "formation_energy_with_fermi_level_at_valence_band_top_eV": {"+1": -0.81, "-1": 5.11}, "formation_energy_with_fermi_level_in_mid_gap_eV": 1.49, "growth_for_these_energies": {"favours_the_defect": "most", "chemical_potentials_from_elements_at_0_K_eV": {"H": -0.71}, "in_equilibrium_with": ["H₂ gas at 1000 K and 1 bar"]}}, "ground_state": {"method": "r²SCAN", "program": "our DFT code", "energy_above_hull_meV_per_atom": 0, "magnetic_order": "none"}, "notes_on_the_results": {"notes": ["Aligned by the mean electrostatic potential, HSE06's valence-band top lies 0.61 eV below r²SCAN's, and its conduction-band bottom 0.18 eV above r²SCAN's, whose gap is 3.80 eV with the supercell's settings. Unless it is said below, a deep level stays put while those edges move, so its depth changes by that edge's shift.", "The level (+1/−1) takes more than one electron at once (negative U), and there the charge 0 lies 0.60 eV higher with its electron self-trapped (and its self-interaction taken out).", "At a charge of +1, it has 1 N at 1.03 Å, and one Li atom has moved 0.8 Å away from it. At a charge of −1, it has 4 Li at 1.84 Å and 2 Si at 1.89 to 2.16 Å.", "These further numbers aren't settled. The distortion that traps the electron costs 1.67 eV, so that its light would peak at 1.89 eV.", "With the Fermi level at the valence-band top, the formation energy is 2.75 eV at a charge of 0. By these runs that charge is never stable.", "H₂ is taken as no richer than at 1000 K and 1 bar, and all else is at 0 K. With the Fermi level less than 0.81 eV above the valence-band top its energy is below zero, so it would form until it had pushed the Fermi level back."]}, "run_times": {"this_property": ["Our DFT code, r²SCAN single point (15 atoms, 60 k-points): 8 s on 4 vCPUs (AMD EPYC).", "Our DFT code, HSE06 single point with band energies (15 atoms, 36 k-points, bands at 5 k-points): 34 s on 16 vCPUs (AMD EPYC).", "Our DFT code, r²SCAN single point with band energies (15 atoms, 126 k-points, bands at 4 k-points): 12 s on 4 vCPUs (AMD EPYC).", "Our DFT code, r²SCAN DFPT Γ-point phonons, permittivity and Born charges with their ground state (15 atoms, 60 k-points, further k-points of its own for the field's response): 26 s on 16 vCPUs (AMD EPYC).", "Our DFT code, r²SCAN DFPT Γ-point phonons with their ground state (15 atoms, 240 k-points): 39 s on 16 vCPUs (AMD EPYC).", "pydefect, finite-size charge corrections, 17 runs: 2 to 3 s each on 4 vCPUs, summing to 36 s.", "Its runs, timed or not, include those on the perfect crystal, and any on an element, but not those behind its hull of competing phases."]}}